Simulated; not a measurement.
{"formula": "InGaO2", "space_group": "R-3m", "property": "phonon spectrum", "method": {"name": "harmonic phonons by finite displacements in r²SCAN", "program": "The DFT code for the forces and phonopy 4.13 for the interpolation, with our own scripts for the force constants and sums", "known_error": "In our tests on crystals that r²SCAN makes metals without moments, the entropy at 298 K was typically 2% from the measured one and at worst 13% too low (13 crystals), the highest optical frequency at Γ, without any longitudinal shift, typically 4% and at worst 14% (14), and the zone's boundary wasn't tested."}, "notes": ["The force constants are from frozen waves at 8 distinct wavevectors, on a superlattice that is at least 11 Å across.", "The electrons are smeared by 0.15 eV, which weakens any anomaly that comes from the Fermi surface.", "The sums over the modes are given whether or not the crystal survives to each temperature, and leave out anharmonicity, thermal expansion and the electrons' part.", "The k-points can move a metal's low modes far: in our tests a denser mesh raised one by half in one metal, and made a large imaginary one real in another.", "An instability that the Fermi surface causes between the calculated wavevectors could be missed, as could a weak one to a uniform strain.", "The Debye temperature is that of a Debye spectrum with the same mean frequency, and can lie far from the usual one, which rests on the sound waves.", "The dispersion's lines are in the reciprocal axes of the conventional cell, and run from Γ up to the wave that doubles the primitive cell. A point with * is interpolated, which is least sure for the lowest branches, and can make a real mode imaginary.", "Wavevectors q are in the reciprocal axes of the conventional cell."], "caution": "Some of these results are doubtful; see the notes after them.", "structure": {"cell": {"a": 2.988, "c": 19.594}, "sites": [["In", "3a", 0, 0, 0], ["Ga", "3b", 0, 0, 0.5], ["O", "6c", 0, 0, 0.1151]], "relaxed_in": "r²SCAN", "starting_structure": "a calculated one from the Alexandria database"}, "values": {"has_imaginary_modes": false, "highest_frequency_cm-1": 656, "optical_frequencies_at_gamma_cm-1": [66, 66, 228, 350, 350, 369, 369, 444, 640], "frequencies_at_zone_boundary_cm-1": {"q = (0, 0, 3/2)": [46, 46, 64, 64, 165, 190, 358, 358, 361, 361, 607, 644], "q = (1/2, 0, 1/2)": [90, 129, 165, 183, 185, 332, 338, 411, 441, 451, 571, 577], "q = (0, 1/2, 1)": [90, 106, 165, 185, 189, 339, 344, 404, 447, 447, 573, 575]}, "dispersion_cm-1": {"(ζ, 0, 0)": {"ζ = 0": [0, 0, 0, 66, 66, 228, 350, 350, 369, 369, 444, 640], "ζ = 3/8*": [84, 105, 170, 175, 186, 308, 334, 396, 443, 459, 549, 600], "ζ = 3/4": [69, 112, 135, 139, 191, 239, 334, 382, 420, 442, 530, 617], "ζ = 9/8*": [52, 79, 88, 115, 146, 207, 346, 376, 384, 419, 530, 639], "ζ = 3/2": [90, 106, 165, 185, 189, 339, 344, 404, 447, 447, 573, 575]}, "(ζ, ζ, 0)": {"ζ = 0": [0, 0, 0, 66, 66, 228, 350, 350, 369, 369, 444, 640], "ζ = 1/6*": [78, 83, 147, 162, 210, 248, 368, 378, 397, 499, 509, 604], "ζ = 1/4": [108, 117, 170, 171, 239, 297, 377, 405, 414, 511, 541, 578], "ζ = 1/3*": [117, 149, 155, 168, 280, 284, 388, 393, 431, 528, 554, 555], "ζ = 1/2": [90, 106, 165, 185, 189, 339, 344, 404, 447, 447, 573, 575]}, "(0, 0, ζ)": {"ζ = 0": [0, 0, 0, 66, 66, 228, 350, 350, 369, 369, 444, 640], "ζ = 3/8*": [17, 17, 55, 66, 66, 227, 351, 351, 369, 369, 464, 646], "ζ = 3/4*": [31, 31, 65, 65, 103, 220, 353, 353, 366, 366, 516, 654], "ζ = 9/8*": [42, 42, 64, 64, 143, 205, 356, 356, 363, 363, 574, 654], "ζ = 3/2": [46, 46, 64, 64, 165, 190, 358, 358, 361, 361, 607, 644]}}, "density_of_states": {"bin_width_cm-1": 40, "percent_of_modes": [0, 4, 13, 7, 13, 5, 2, 4, 7, 13, 7, 5, 5, 6, 5, 4, 0]}, "mean_frequency_cm-1": 312, "mean_frequency_by_element_cm-1": {"In": 124, "Ga": 232, "O": 446}, "debye_temperature_of_the_mean_frequency_K": 599, "widest_gap_cm-1": 0, "zero_point_energy_meV_per_atom": 58.1, "vibrational_free_energy_meV_per_atom": {"50 K": 58, "100 K": 56, "200 K": 45, "298 K": 26, "600 K": -69, "1000 K": -253}, "vibrational_entropy_J_per_K_mol_atoms": {"50 K": 1.7, "100 K": 6.0, "200 K": 14.7, "298 K": 22.1, "600 K": 37.6, "1000 K": 49.8}, "isochoric_heat_capacity_J_per_K_mol_atoms": {"50 K": 3.7, "100 K": 9.0, "200 K": 16.5, "298 K": 20.1, "600 K": 23.5, "1000 K": 24.4}, "isochoric_specific_heat_at_298_K_J_per_g_K": 0.372, "mean_on_site_force_constant_N_per_m": {"In": 120, "Ga": 261, "O": 199}, "rms_displacement_along_one_axis_at_298_K_Å": {"In": 0.081, "Ga": 0.062, "O": 0.068}, "rms_displacement_along_one_axis_at_0_K_Å": {"In": 0.037, "Ga": 0.036, "O": 0.051}, "rms_displacement_by_axis_at_298_K_Å": {"In": {"c": 0.073, "perpendicular to c": 0.085}, "Ga": {"c": 0.069, "perpendicular to c": 0.059}, "O": {"c": 0.066, "perpendicular to c": 0.069}}}, "ground_state": {"method": "r²SCAN", "program": "dft", "energy_above_hull_meV_per_atom": 49, "magnetic_order": "none"}, "notes_on_the_results": {"notes": ["The zone's boundary is listed only where a wave doubles the cell. The softest mode there has 100% of its kinetic energy on In, and moves the atoms mostly perpendicular to c. In moves furthest.", "The spectrum has no gap wider than 6 cm⁻¹.", "It's calculated as a metal, without LO–TO splitting, so if the real crystal has a gap, the top of each band of modes may be too low.", "The remaining notes are on the crystal's structure and ground state.", "The ground state's bands, in r²SCAN, touch or overlap only slightly, and that functional can close a real gap."]}, "run_times": {"this_property": ["r²SCAN single point (4 atoms, 3,200 k-points): 17 s on 4 vCPUs (AMD EPYC).", "r²SCAN single point, 33 runs: from 11 s (4 atoms, 3,200 k-points) to 76 s (16 atoms, 800 k-points) on 16 vCPUs (AMD EPYC), summing to 23 min.", "phonopy, phonon spectrum and thermal properties from given force constants (4 atoms): 3 s on 4 vCPUs (AMD EPYC).", "phonopy, phonon density of states from given force constants (4 atoms): 3 s on 4 vCPUs (AMD EPYC).", "phonopy, phonon dispersion from given force constants (4 atoms): 2 s on 4 vCPUs (AMD EPYC).", "Together these used 6.1 vCPU-hours."]}}